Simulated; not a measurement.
{"formula": "SrSO4", "space_group": "Pnma", "property": "electric field gradients and quadrupole couplings", "method": {"name": "r²SCAN", "program": "dft", "known_error": "In our tests on 74 crystals, 83 quadrupole couplings of various elements lay typically 10% from the measured ones, and within 25% four times in five, though small ones can be far off."}, "notes": ["The gradients are for atoms at rest. Vzz is the tensor's principal value of largest size. A coupling is the size of eQVzz/h, for the isotope's tabulated quadrupole moment Q (Stone, IAEA, INDC(NDS)-0833, 2021). A site's number counts its element's sites in the structure's order.", "The remaining notes are on the crystal's structure and ground state.", "A crystal with this formula and space group has been made, but this one began from another, predicted structure, and needn't have the same arrangement of atoms.", "The gap in r²SCAN is typically 20 to 30% too narrow, by our tests."], "caution": "Some of these results are doubtful; see the notes after them.", "structure": {"cell": {"a": 13.974, "b": 5.2, "c": 4.634}, "sites": [["Sr", "4c", 0.0959, 0.25, 0.2171], ["S", "4c", 0.3671, 0.25, 0.1497], ["O", "4c", 0.2705, 0.25, 0.2669], ["O", "4c", 0.3679, 0.25, 0.831], ["O", "8d", 0.0783, 0.5181, 0.7473]], "relaxed_in": "r²SCAN", "starting_structure": "a calculated one from the Alexandria database"}, "values": {"sites": {"Sr": {"Vzz_1e21_V_per_m2": 2.38, "asymmetry": 0.08, "isotope": "87Sr", "quadrupole_coupling_size_MHz": 17.5, "highest_NQR_line_MHz": 2.92}, "S": {"Vzz_1e21_V_per_m2": 1.53, "asymmetry": 0.96, "isotope": "33S", "quadrupole_coupling_size_MHz": 2.57, "highest_NQR_line_MHz": 1.47}, "O1": {"Vzz_1e21_V_per_m2": 13.2, "asymmetry": 0.04, "Vzz_axis": "towards a neighbouring S", "isotope": "17O", "quadrupole_coupling_size_MHz": 8.17, "highest_NQR_line_MHz": 2.45}, "O2": {"Vzz_1e21_V_per_m2": 12.9, "asymmetry": 0.22, "Vzz_axis": "along c (towards a neighbouring S)", "isotope": "17O", "quadrupole_coupling_size_MHz": 7.96, "highest_NQR_line_MHz": 2.36}, "O3": {"Vzz_1e21_V_per_m2": 13.1, "asymmetry": 0.06, "Vzz_axis": "towards a neighbouring S", "isotope": "17O", "quadrupole_coupling_size_MHz": 8.1, "highest_NQR_line_MHz": 2.43}}}, "measured": ["Measured: field gradient asymmetry 0.7 (for Sr, by solid-state NMR, on a powder).", "Measured: field gradient asymmetry 0.84 (for S, give or take 0.1, by solid-state NMR).", "Measured: quadrupole coupling 28.3 MHz (for Sr, for ⁸⁷Sr, by solid-state NMR, on a powder).", "Measured: quadrupole coupling 1.31 MHz (for S, for ³³S, by solid-state NMR)."], "ground_state": {"method": "r²SCAN", "program": "dft", "energy_above_hull_meV_per_atom": 43, "magnetic_order": "none"}, "notes_on_the_results": {"notes": ["By Löwdin's projections, O1's p orbital along the axis of Vzz holds 1.45 electrons, and the two across it 1.77 each on average; O2's p orbital along the axis of Vzz holds 1.44 electrons, and the two across it 1.77 each on average; O3's p orbital along the axis of Vzz holds 1.44 electrons, and the two across it 1.78 each on average. These counts move charge from anions to cations, so they compare only between sites with like neighbours, and to about 0.03 electron. In our tests such counts followed large changes of a gradient, but not always those of about 10%.", "Where the asymmetry is near 1, Vzz's sign and axis say little.", "The remaining notes are on the crystal's structure and ground state.", "The crystal lies 43 meV per atom above another structure of this formula, one built by analogy with a form of SrSeO₄, in space group P2_1/c."]}, "run_times": {"this_property": ["r²SCAN single point with electric field gradients (24 atoms, 120 k-points): 5 s on 16 vCPUs (AMD EPYC).", "r²SCAN single point (24 atoms, 120 k-points): 10 s on 16 vCPUs (Intel Xeon).", "Together these used 4.0 vCPU-minutes."]}}